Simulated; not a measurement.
{"formula": "Ba2ZnWO6", "space_group": "Fm-3m", "property": "band gap's change with temperature", "method": {"name": "the non-adiabatic theory of Allen, Heine and Cardona, with r²SCAN's electrons and harmonic phonons from displaced atoms in a supercell, and a learned potential's thermal expansion", "program": "VASP 6.6.1, with our DFT code for the Born charges, the electronic permittivity and the expansion's effect on the gap; UPET 0.3.1 for the learned potentials; phonopy 4.13.0 to test the phonons; and our own scripts for the force constants, the longest polar waves, Fröhlich's estimate and the expansion", "known_error": "In our tests on tetrahedral group IV, III–V and II–VI semiconductors, 12 slopes near 300 K were typically 12% off measurement, mostly too gentle, and 15 zero-point shifts 40% off (most against the values in Miglio et al., arXiv:2011.12765), mostly too large in size, but other crystals may err far more: in LiH the method missed nearly all of the gap's measured fall from 0 to 300 K."}, "notes": ["Each shift, and each change of the cell, is from the static crystal, whose atoms are at rest. A band edge's shift is positive upward in energy. The edges' wave vectors are the ground state's, and a real or warm crystal may order its valleys otherwise. Excitons, spin–orbit coupling and the phonons' anharmonicity are left out.", "The thermal expansion is by the quasi-harmonic approximation to first order, in the learned potential PET-OMAD, on a structure that the potential relaxed and DFT didn't. Its strains are put on the cell that is given, and DFT gives their effect on the gap.", "Such potentials' expansions are typically 10 to 20% off measurement, and sometimes far more.", "The phonons were calculated in one supercell, of 80 atoms and with one wave vector for its electrons, and interpolated to a mesh of 16×16×16, with a correction for longer polar waves.", "A broadening of the levels by 20 meV leaves the polar phonons' part of the slope unsure by about 20%, and usually too steep.", "With W, spin–orbit coupling can change an edge and its shift.", "Fröhlich's binding, αħω, is what the field of the polar phonons alone would give a carrier at its band edge, and is only for comparison. Its mass is the square of the mean of √m over directions and over the edge's bands, a polar phonon's energy from the edge.", "A band edge's k is in the reciprocal vectors of the cell that is given.", "The gap at 300 K is the ground state's gap without spin–orbit coupling plus the shift, so it has that gap's error.", "The remaining notes are on the crystal's structure and ground state.", "In a wide-gap oxide of Ti, V, Nb, Ta, Mo or W, the gap in r²SCAN is typically 0 to 15% below the measured edge of absorption, by our tests."], "caution": "Some of these results are doubtful; see the notes after them.", "values": {"slope_at_300_K_meV_per_K": -0.53, "zero_point_shift_meV": -469, "shift_at_300_K_meV": -544, "change_from_0_to_300_K_meV": -75, "band_gap_at_300_K_in_r²SCAN_eV": 2.88, "by_vibrations_at_a_fixed_lattice": {"slope_at_300_K_meV_per_K": -0.57, "zero_point_shift_meV": -479, "shift_at_300_K_meV": -564}, "by_thermal_expansion": {"slope_at_300_K_meV_per_K": 0.04, "zero_point_shift_meV": 10, "shift_at_300_K_meV": 20}, "valence_edge_at_a_fixed_lattice": {"at": "a point near k = (0.44, 0.44, 0.05)", "slope_at_300_K_meV_per_K": 0.31, "zero_point_shift_meV": 243, "shift_at_300_K_meV": 288}, "conduction_edge_at_a_fixed_lattice": {"at": "X", "slope_at_300_K_meV_per_K": -0.26, "zero_point_shift_meV": -237, "shift_at_300_K_meV": -276}, "frohlich_coupling": {"hole": 3.0, "electron": 3.6}, "frohlich_binding_meV": {"hole": 194, "electron": 228}, "frohlich_mass_m_e": {"hole": 1.2, "electron": 1.7}, "mean_electronic_permittivity": 4.6, "mean_static_permittivity": 29.3, "mean_polar_phonon_meV": 64, "mean_phonon_meV": 37, "rms_displacement_along_one_axis_pm": {"O": {"0 K": 5.8, "300 K": 8.6}, "Zn": {"0 K": 4.2, "300 K": 7.8}, "Ba": {"0 K": 3.5, "300 K": 7.7}, "W": {"0 K": 2.6, "300 K": 5.6}}, "volume_change_in_a_learned_potential_percent": {"0 K": 0.69, "300 K": 1.44}}, "measured": ["Measured: static permittivity 28.1 (ceramic, at 8 GHz, sintered at 1340 C).", "Measured: static permittivity 29.1 (ceramic, at 6.8 GHz, sintered at 1330 C)."], "structure": {"cell": {"a": 8.126}, "sites": [["Ba", "8c", 0.25, 0.25, 0.25], ["Zn", "4a", 0, 0, 0], ["W", "4b", 0.5, 0.5, 0.5], ["O", "24e", 0.2627, 0, 0]], "relaxed_in": "r²SCAN", "starting_structure": "a calculated one from the Materials Project"}, "ground_state": {"method": "r²SCAN", "program": "our DFT code", "energy_above_hull_meV_per_atom": 0, "band_gap_eV": 3.43, "band_gap_with_spin_orbit_eV": 3.35, "magnetic_order": "none"}, "notes_on_the_results": {"notes": ["A second learned potential, PET-MAD, gives its own expansion, likewise of a structure that it relaxed, which moves the gap by +10 meV at 0 K and +20 meV at 300 K, with a slope of +0.044 meV/K.", "Halving that mesh moves the shifts at 0 and 300 K by 9 and 7 meV, and the slope by 0.01 meV/K.", "The valence edge's shift was taken 0.07 Å⁻¹ from it, at the nearest point that the sums' meshes hold, which makes it less sure.", "In VASP's runs for the vibrations, the gap between the wave vectors of the ground state's edges is 3.40 eV before any shift."]}, "run_times": {"this_property": ["Our DFT code, r²SCAN single point, 8 runs (10 atoms): from 6 s (4×4×4 k-mesh) to 13 s (7×7×7 k-mesh) on 4 vCPUs (AMD EPYC), summing to 83 s.", "Our DFT code, r²SCAN DFPT permittivity and Born charges with their ground state (10 atoms, 4×4×4 k-mesh, further k-points of its own for the field's response): 17 s on 4 vCPUs (AMD EPYC).", "The learned potential PET-OMAD, relaxation, and quasi-harmonic phonons in supercells (10-atom unit cell): 41 s on 4 vCPUs (AMD EPYC).", "Our DFT code, r²SCAN single point with band energies, 7 runs (10 atoms, 4×4×4 k-mesh): from 10 s (bands at 25 k-points) to 13 s (bands at 24 k-points) on 4 vCPUs (AMD EPYC), summing to 79 s.", "The learned potential PET-MAD, relaxation, and quasi-harmonic phonons in supercells (10-atom unit cell): 66 s on 4 vCPUs (AMD EPYC).", "Our DFT code, r²SCAN single point with band energies, 3 runs (10 atoms, 4×4×4 k-mesh): from 5 s to 7 s (both of those: bands at 2 k-points) on 4 vCPUs (AMD EPYC), summing to 18 s."]}}